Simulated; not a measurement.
{"formula": "K2TaTe3O12", "space_group": "R-3m", "property": "relaxed structure and formation energy", "method": {"name": "r²SCAN", "program": "our DFT code", "known_error": "On oxides and halides in our tests, it missed measured formation enthalpies by 0.07 eV per atom and volumes by 1% on average. Its competing phases and elements may have used any of our builds. Put on one zero, their energies agreed within 0.13 meV per atom in nine of ten, but about one magnetic run in fifty ended in another state."}, "notes": ["A learned potential took the relaxation's first steps, and DFT finished it. No distortion of lower symmetry was looked for, except any that an order of spins or orbitals brings, so the crystal may be unstable against one.", "The values with spin–orbit coupling rest on a further run, with no atom moved. All the others leave it out. In our tests on six compounds, our DFT code and VASP differed by 0.01 eV per atom on average in the coupling's effect on the formation energy.", "The hull is built from a list of measured and predicted phases of these elements, in the same method. Most of those were relaxed by a learned potential and then loosely by DFT, which in a few left the potential's cell as it was.", "In our tests the cohesive energies of 22 transition metals missed by 0.4 eV per atom on average, and a compound carries its elements' errors in proportion.", "The states at the Fermi level are averaged over about 0.1 eV.", "A label such as O1 counts that element's sites, in the structure's order.", "The formation energy is relative to bcc K, bcc Ta, trigonal Te and O₂ molecules.", "Our list of phases has no other structure of this formula, so none was compared."], "caution": "Some of these results are doubtful; see the notes after them.", "structure": {"cell": {"a": 7.279, "c": 17.858}, "sites": [["K", "6c", 0, 0, 0.3724], ["Ta", "3a", 0, 0, 0], ["Te", "9d", 0.5, 0, 0.5], ["O", "18h", 0.13, 0.87, 0.9382], ["O", "18h", 0.1306, 0.8694, 0.19]], "relaxed_in": "r²SCAN", "before_relaxation": {"source": "a calculated one from the Alexandria database", "space_group": "R-3m", "cell": {"a": 7.362, "c": 18.066}, "sites": [["K", "6c", 0, 0, 0.3735], ["Ta", "3a", 0, 0, 0], ["Te", "9d", 0.5, 0, 0.5], ["O", "18h", 0.1294, 0.8706, 0.9384], ["O", "18h", 0.1317, 0.8683, 0.191]]}}, "values": {"formation_energy_eV_per_atom": -1.668, "energy_above_hull_meV_per_atom": 26, "cohesive_energy_eV_per_atom": 4.48, "band_gap_eV": 0.0, "states_at_fermi_level_per_eV_per_atom": 0.15, "unenhanced_sommerfeld_coefficient_mJ_per_K2_per_mol_of_atoms": 0.35, "density_g_per_cm3": 5.07, "volume_Å3_per_atom": 15.17, "magnetic_order": "none", "formation_energy_with_spin_orbit_eV_per_atom": -1.655, "band_gap_with_spin_orbit_eV": 0.0, "states_at_fermi_level_with_spin_orbit_per_eV_per_atom": 0.15, "dimensions_of_bonding": 3, "is_polar": false, "nearest_neighbours_Å": {"Te–O": 1.93, "Ta–O": 1.98, "K–O": 3.13}, "neighbours": {"K": "18 O (6 at 3.13 to 3.16 and 12 at 3.65 to 3.71 Å)", "Ta": "6 O at 1.98 Å [TaO₆ octahedron]", "Te": "6 O (2 at 1.93 and 4 at 1.96 Å) [TeO₆ octahedron, angles 87 to 93°]", "O1": "1 Te at 1.93 Å, 1 Ta at 1.98 Å (Te–O–Ta 138°) and 1 K at 3.13 Å", "O2": "2 Te at 1.96 Å (136° apart) and 3 K (1 at 3.16, 1 at 3.65 and 1 at 3.71 Å)"}, "lowest_mixture_of_other_formulas": [{"formula": "KTe2O6", "space_group": "C2/m", "share_of_atoms": 0.5, "formation_energy_eV_per_atom": -1.263, "structure_is_from": "the Materials Project"}, {"formula": "KTaTeO6", "space_group": "Ima2", "share_of_atoms": 0.5, "formation_energy_eV_per_atom": -2.125, "structure_is_by_analogy": true}], "energy_above_that_mixture_meV_per_atom": 26}, "notes_on_the_results": {"notes": ["Through its 6 O, Ta shares corners with 6 Te. Through its 6 O, Te shares corners with 2 Ta and 4 Te (Te–O–Te 136°). That count leaves out K.", "The relaxed crystal is itself among the listed phases, one from Alexandria.", "No lower state came from starting with parallel spins.", "Its Fermi level lies about 1.2 eV above a gap of about 1.8 eV, with 1 electron between them for every 18 atoms.", "By the formula's charges, its Te has a partly filled s shell, so in the real crystal those ions may split into two valences and open a gap. In our tests BaBiO₃, SrBiO₃ and BiO₂ were metals with one Bi site, but had gaps in lower forms with two."]}, "run_times": {"relaxation_and_ground_state": ["The learned potential PET-MAD, first guess at the structure, which DFT may not use (18 atoms): 16 s on 4 vCPUs (Intel Xeon).", "Our DFT code, r²SCAN single point, 4 runs (18 atoms): from 10 s (5×5×5 k-mesh, light settings) to 19 s (5×5×5 k-mesh, spin-polarised, light settings) on 4 vCPUs (AMD EPYC), summing to 64 s.", "Our DFT code, r²SCAN single point (18 atoms, 7×7×7 k-mesh): 8 s on 16 vCPUs (AMD EPYC).", "Our DFT code, r²SCAN relaxation (18 atoms, 5×5×5 k-mesh, 7 steps): 11 s on 16 vCPUs (AMD EPYC).", "Our DFT code, r²SCAN single point with band energies (18 atoms, 6×6×6 k-mesh, bands at 101 k-points): 13 s on 16 vCPUs (AMD EPYC).", "Our DFT code, r²SCAN single point with density of states (18 atoms, 4×4×4 k-mesh, 8×8×8 k-mesh for the density of states): 9 s on 16 vCPUs (AMD EPYC).", "Our DFT code, r²SCAN+SOC single point with density of states (18 atoms, 4×4×4 k-mesh, 8×8×8 k-mesh for the density of states): 29 s on 16 vCPUs (AMD EPYC).", "Together these used 24 vCPU-minutes."]}}